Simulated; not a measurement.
{"formula": "Cu2MgSiSe4", "space_group": "I-42m", "property": "Seebeck coefficient against doping and temperature", "of": {"carriers": "electrons"}, "method": {"name": "Boltzmann equation at a constant relaxation time, on r²SCAN's bands with spin–orbit coupling", "program": "The DFT code and BoltzTraP2 26.3.1", "known_error": "In our only tests with gaps over 1 eV in r²SCAN, on three oxides and TiCoSb, whose gaps reach 2.2 eV, it fell short of all 14 measured coefficients, typically by a third."}, "notes": ["BoltzTraP2 interpolated the bands from 132 k-points that symmetry leaves distinct, and misses further points near the edges by about 5 meV.", "Each mass is that of one parabolic band with as many electrons and the same conductivity or Seebeck coefficient.", "The values without an axis are for grains of all orientations side by side.", "While one sign of carrier conducts, the coefficient depends on how the relaxation time changes with energy, and not on its length. The second set of values has scattering in proportion to the density of states, which in doped crystals missed measurements by more, nearly always falling short, and sometimes had the wrong sign.", "Doping only moves the Fermi level in the static crystal's bands, which is crude at 10²¹ per cm³. Phonon drag and polarons are left out, and whether the crystal can be so doped or so heated isn't calculated.", "The remaining notes are on the crystal's structure and ground state.", "r²SCAN puts Cu's and Ag's filled d levels too high, so such a compound's gap is typically 0.6 to 1.1 eV too narrow, and can close."], "caution": "Some of these results are doubtful; see the notes after them.", "values": {"net_doping_per_cm3": [1e+18, 1e+19, 1e+20, 1e+21], "seebeck_coefficient_microvolt_per_K": {"300 K": [-266, -102, -29, null], "600 K": [-358, -175, -68, null], "900 K": [-424, -236, -114, null]}, "seebeck_coefficient_with_scattering_by_density_of_states_microvolt_per_K": {"300 K": [-214, -63, 1, null], "600 K": [-299, -120, 2, null], "900 K": [-352, -164, -15, null]}, "seebeck_coefficient_by_axis_microvolt_per_K": {"a": {"300 K": [-266, -102, -29, null], "600 K": [-358, -176, -71, null], "900 K": [-426, -239, -121, null]}, "c": {"300 K": [-266, -102, -29, null], "600 K": [-358, -175, -62, null], "900 K": [-420, -232, -99, null]}}, "conductivity_over_relaxation_time_1e18_per_ohm_m_s": {"300 K": [0.16, 1.5, 9.9, null], "600 K": [0.14, 1.3, 9.4, null], "900 K": [0.12, 1.2, 8.4, null]}, "conductivity_over_relaxation_time_by_axis_1e18_per_ohm_m_s": {"a": {"300 K": [0.16, 1.5, 10, null], "600 K": [0.14, 1.4, 9.5, null], "900 K": [0.13, 1.2, 8.6, null]}, "c": {"300 K": [0.16, 1.5, 9.9, null], "600 K": [0.14, 1.3, 9.2, null], "900 K": [0.12, 1.2, 8.0, null]}}, "undoped_seebeck_coefficient_microvolt_per_K": {"900 K": -478}, "undoped_seebeck_coefficient_with_scattering_by_density_of_states_microvolt_per_K": {"900 K": -657}, "undoped_seebeck_coefficient_by_axis_microvolt_per_K": {"a": {"900 K": -458}, "c": {"900 K": -519}}, "undoped_conductivity_over_relaxation_time_1e18_per_ohm_m_s": {"900 K": 0.0039}, "undoped_conductivity_over_relaxation_time_by_axis_1e18_per_ohm_m_s": {"a": {"900 K": 0.004}, "c": {"900 K": 0.0038}}, "undoped_carriers_of_each_sign_per_cm3": {"900 K": 2.7e+16}, "fermi_level_above_the_conduction_band_bottom_eV": {"300 K": [-0.01, 0.09, 0.36, null], "600 K": [-0.08, 0.06, 0.34, null], "900 K": [-0.19, 0.01, 0.29, null]}, "conductivity_mass_in_electron_masses": {"300 K": [0.18, 0.19, 0.28, null], "600 K": [0.2, 0.21, 0.3, null], "900 K": [0.23, 0.24, 0.34, null]}, "seebeck_mass_in_electron_masses": {"300 K": [0.17, 0.17, 0.21, null], "600 K": [0.17, 0.18, 0.25, null], "900 K": [0.19, 0.2, 0.3, null]}, "highest_power_factor_over_relaxation_time_1e10_W_per_m_K2_s": {"300 K": 2.5, "600 K": 9.6, "900 K": 22}, "doping_at_that_power_factor_per_cm3": {"300 K": 3e+20, "600 K": 3e+20, "900 K": 4e+20}, "seebeck_coefficient_at_that_power_factor_microvolt_per_K": {"300 K": -38, "600 K": -70, "900 K": -101}, "with_a_coefficient_of_at_least_100_microvolt_per_K": {"highest_power_factor_over_relaxation_time_1e10_W_per_m_K2_s": {"300 K": 1.6, "600 K": 4.3}, "doping_at_that_power_factor_per_cm3": {"300 K": 6e+18, "600 K": 2e+19}, "seebeck_coefficient_at_that_power_factor_microvolt_per_K": {"300 K": -134, "600 K": -132}}, "gap_of_these_bands_eV": 1.21}, "structure": {"cell": {"a": 5.681, "c": 10.869}, "sites": [["Cu", "4d", 0, 0.5, 0.25], ["Mg", "2a", 0, 0, 0], ["Si", "2b", 0, 0, 0.5], ["Se", "8i", 0.228, 0.228, 0.3718]], "relaxed_in": "r²SCAN", "starting_structure": "a calculated one from the Open Quantum Materials Database"}, "ground_state": {"method": "r²SCAN", "program": "dft", "energy_above_hull_meV_per_atom": 15, "magnetic_order": "none"}, "notes_on_the_results": {"notes": ["The bands have a gap of 1.21 eV, against a gap of 1.24 eV without spin–orbit coupling.", "Within 0.3 eV of their bottom, the conduction bands have minima at Γ (one valley).", "The undoped values hang on the gap, and the coefficient above all on the assumption that electrons and holes have the same relaxation time. At 900 K they hold only for a perfect crystal, since a real one's defects can outnumber so few carriers. At 300 and 600 K the gap is too wide for the sums to give them.", "A null Seebeck coefficient at one doping is where the Fermi level would lie over 0.5 eV beyond the gap, which wasn't calculated.", "The highest power factor is sought among the dopings of 10¹⁷ to 10²¹ per cm³ that give the coefficient the carriers' own sign, and leave the Fermi level within 0.5 eV of the gap. At 300, 600 and 900 K it is still rising at one of those limits. At 300 and 600 K its coefficient is under 100 μV/K in size, so the carriers' own conduction of heat would leave a poor thermoelectric."]}, "run_times": {"this_property": ["r²SCAN+SOC single point with band energies, 3 runs (8 atoms, 75 k-points): from 12 s (bands at 30 k-points) to 24 s (bands at 97 k-points) on 16 vCPUs (AMD EPYC), summing to 49 s.", "r²SCAN+SOC single point with band energies (8 atoms, 75 k-points, bands at 3 k-points): 15 s on 4 vCPUs (AMD EPYC).", "BoltzTraP2, band interpolation and Boltzmann transport (8 atoms, 14 bands, 132 irreducible k-points): 12 s on 4 vCPUs (AMD EPYC).", "BoltzTraP2, band interpolation and search for valleys (8 atoms, 14 bands, 132 irreducible k-points): 10 s on 4 vCPUs (AMD EPYC).", "Together these used 16 vCPU-minutes."]}}